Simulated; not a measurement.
{"formula": "Yb2SnNbO6", "space_group": "C2/m", "property": "relaxed structure and formation energy", "method": {"name": "r²SCAN", "program": "dft", "known_error": "On oxides and halides in our tests, it missed measured formation enthalpies by 0.07 eV per atom and volumes by 1% on average. Its competing phases and elements may have used any of our builds. Put on one zero, their energies agreed within 0.13 meV per atom in nine of ten, but about one magnetic run in fifty ended in another state."}, "notes": ["A learned potential took the relaxation's first steps, and DFT finished it. No distortion of lower symmetry was looked for, except any that an order of spins or orbitals brings, so the crystal may be unstable against one.", "The values with spin–orbit coupling rest on a further run, with no atom moved and the spins started along c. All the others leave it out.", "The hull is built from a list of measured and predicted phases of these elements, in the same method. Most of those were relaxed by a learned potential and then loosely by DFT, which in a few left the potential's cell as it was.", "In our tests the cohesive energies of 22 transition metals missed by 0.4 eV per atom on average, and a compound carries its elements' errors in proportion.", "The states at the Fermi level are averaged over about 0.1 eV.", "A label such as O1 counts that element's sites, in the structure's order.", "Our list of phases has no other structure of this formula, so none was compared.", "r²SCAN binds trivalent Yb too weakly, by about 0.6 eV for each Yb atom beyond its usual error, and divalent YbCl₂ by 0.4, in our tests against measurement. It also puts Yb's filled 4f levels too high, which narrows the gap of a compound of divalent Yb or closes it.", "r²SCAN can give a metal moments that are too large, or that the real one lacks, and can choose the wrong order."], "caution": "Some of these results are doubtful; see the notes after them.", "values": {"formation_energy_eV_per_atom": -2.739, "energy_above_hull_meV_per_atom": 245, "cohesive_energy_eV_per_atom": 5.82, "band_gap_eV": 0.0, "states_at_fermi_level_per_eV_per_atom": 1.06, "unenhanced_sommerfeld_coefficient_mJ_per_K2_per_mol_of_atoms": 2.5, "density_g_per_cm3": 7.6, "volume_Å3_per_atom": 14.28, "magnetic_order": "ferromagnetic", "kind_of_order_is_decided_in_this_method": false, "net_moment_μB_per_formula_unit": 1.0, "formation_energy_with_spin_orbit_eV_per_atom": -2.748, "band_gap_with_spin_orbit_eV": 0.0, "states_at_fermi_level_with_spin_orbit_per_eV_per_atom": 1.03, "dimensions_of_bonding": 3, "is_polar": false, "nearest_neighbours_Å": {"Nb–O": 1.98, "Yb–O": 2.2, "Sn–O": 2.33}, "neighbours": {"Yb": "5 O (1 at 2.20, 2 at 2.28 and 2 at 2.30 Å) [distorted YbO₅ square pyramid]", "Sn": "4 O at 2.33 Å [SnO₄ square, angles 77 to 103°]", "Nb": "6 O (2 at 1.98 and 4 at 2.01 Å) [NbO₆ octahedron, angles 86 to 94°]", "O1": "1 Nb at 1.98 Å and 1 Yb at 2.20 Å", "O2": "1 Nb at 2.01 Å, 2 Yb at 2.28 and 2.30 Å and 1 Sn at 2.33 Å"}, "shortest_distances_of_other_pairs_Å": {"Yb–Nb": 3.27, "Yb–Sn": 3.55, "Yb–Yb": 3.62, "Sn–Nb": 3.93}, "lowest_mixture_of_other_formulas": [{"formula": "YbNbO4", "space_group": "C2/c", "share_of_atoms": 0.6, "formation_energy_eV_per_atom": -3.265, "structure_is_from": "the Materials Project"}, {"formula": "Yb3SnO6", "space_group": "R-3", "share_of_atoms": 0.333, "formation_energy_eV_per_atom": -3.076, "structure_is_by_analogy": true}, {"formula": "Sn", "share_of_atoms": 0.067}], "energy_above_that_mixture_meV_per_atom": 245}, "structure": {"cell": {"a": 10.317, "b": 5.632, "c": 5.496, "beta": 116.58}, "sites": [["Yb", "4i", 0.2463, 0, 0.7032], ["Sn", "2a", 0, 0, 0], ["Nb", "2d", 0, 0.5, 0.5], ["O", "4i", 0.3238, 0, 0.1463], ["O", "8j", 0.0975, 0.257, 0.3705]], "relaxed_in": "r²SCAN", "before_relaxation": {"source": "a calculated one from the Alexandria database", "space_group": "C2/m", "cell": {"a": 9.711, "b": 5.695, "c": 5.663, "beta": 124.14}, "sites": [["Yb", "4i", 0.2478, 0, 0.717], ["Sn", "2a", 0, 0, 0], ["Nb", "2d", 0, 0.5, 0.5], ["O", "4i", 0.2618, 0, 0.1355], ["O", "8j", 0.0725, 0.2539, 0.3332]]}}, "notes_on_the_results": {"notes": ["The crystal's relaxation moved far from the starting structure.", "Through its 5 O, Yb shares edges with 2 Yb, 1 Sn and 1 Nb, and corners with 2 Sn and 3 Nb. Through its 4 O, Sn shares edges with 2 Yb, and corners with 4 Yb and 4 Nb. Through its 6 O, Nb shares edges with 2 Yb, and corners with 6 Yb and 4 Sn.", "The formation energy is relative to fcc Yb, grey Sn, bcc Nb and O₂ molecules.", "The magnetic order is undecided, since the lowest states are too close to rank with confidence.", "With an open 4f shell on Yb, the crystal may really have a gap: in our tests r²SCAN left none in NaYbS₂, to which HSE06 gave 2.2 eV."]}, "run_times": {"relaxation_and_ground_state": ["The learned potential PET-MAD, first guess at the structure, which DFT may not use (10 atoms): 14 s on 4 vCPUs (AMD EPYC).", "r²SCAN single point, 11 runs (10 atoms): from 9 s (140 k-points, light settings) to 37 s (5×5×5 k-mesh, spin-polarised, light settings) on 4 vCPUs (Intel Xeon), summing to 3.4 min.", "r²SCAN single point, 17 runs (spin-polarised): from 6 s (10 atoms, 6×6×6 k-mesh, light settings) to 79 s (20 atoms, 375 k-points) on 16 vCPUs (Intel Xeon), summing to 5.5 min.", "r²SCAN relaxation, 2 runs (10 atoms, spin-polarised): 26 s (280 k-points, 7 steps) and 40 s (300 k-points, 11 steps) on 16 vCPUs (Intel Xeon).", "r²SCAN single point with band energies, 2 runs (10 atoms, 750 k-points, spin-polarised): 24 s (bands at 17 k-points) and 43 s (bands at 398 k-points) on 16 vCPUs (Intel Xeon).", "r²SCAN single point with density of states (10 atoms, 150 k-points, 1,200-point k-mesh for the density of states, spin-polarised): 18 s on 16 vCPUs (Intel Xeon).", "r²SCAN+SOC single point with density of states (10 atoms, 150 k-points, 1,200-point k-mesh for the density of states): 49 s on 16 vCPUs (Intel Xeon).", "Together these used 2.6 vCPU-hours."]}}